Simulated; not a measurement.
{"formula": "RbLiZnS2", "space_group": "I-4m2", "property": "spin–orbit splittings at the band edges", "method": {"name": "r²SCAN with spin–orbit coupling", "program": "dft", "known_error": "In our tests on 11 semiconductors with no atom heavier than tellurium, r²SCAN's split-off energies were typically 5% under the measured ones (in Carrier and Wei, arXiv:cond-mat/0403409), while its gaps are usually too narrow, and its spin splittings have had only one test against measurement (Sakano et al., arXiv:1205.3005)."}, "notes": ["The bands, and so the gap, were made self-consistent with spin–orbit coupling, with no atom moved.", "The remaining notes are on the crystal's structure and ground state.", "The gap in r²SCAN is typically 20 to 30% too narrow, by our tests."], "values": {"r²SCAN_gap_without_the_coupling_eV": 3.13, "r²SCAN_gap_with_the_coupling_eV": 3.1, "valence_top_at": "Γ", "conduction_bottom_at": "Γ", "valence_split_off_energy_eV": 0.074, "valence_spin_splitting_meV": 0, "valence_spin_splitting_coefficient_α_eV_Å": "under 0.05", "conduction_spin_splitting_meV": 0, "conduction_spin_splitting_coefficient_α_eV_Å": "under 0.05"}, "structure": {"cell": {"a": 3.985, "c": 13.603}, "sites": [["Rb", "2a", 0, 0, 0], ["Li", "2c", 0, 0.5, 0.25], ["Zn", "2d", 0, 0.5, 0.75], ["S", "4e", 0, 0, 0.3472]], "relaxed_in": "r²SCAN", "starting_structure": "a calculated one from the Materials Project"}, "ground_state": {"method": "r²SCAN", "program": "dft", "energy_above_hull_meV_per_atom": 0, "magnetic_order": "none"}, "notes_on_the_results": {"notes": ["Without the coupling, the valence edge at Γ has three levels within 27 meV. With it, the second pair of levels there lies 16 meV lower than the first, and the third 85 meV lower. That fits one threefold level which the crystal field has split, with a split-off energy of 74 meV, though the levels' orbitals weren't examined.", "Without the coupling, the conduction edge isn't a threefold level that lies clear of the other bands, so it gets no split-off energy.", "Spins at the valence edge: the band's two branches lie within 1 meV of each other. Near Γ they have no splitting that is linear in k, or one with a coefficient under 0.05 eV Å. The fit gives about 0.027, which is too small to be resolved here.", "Spins at the conduction edge: the band's two branches lie within 1 meV of each other. Near Γ they have no splitting that is linear in k, or one with a coefficient under 0.05 eV Å."]}, "run_times": {"this_property": ["r²SCAN+SOC single point with band energies (5 atoms, 100 k-points, with a search for the band edges over many further k-points): 7 s on 16 vCPUs (AMD EPYC)."]}}